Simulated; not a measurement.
{"formula": "Pd9PtAl2", "space_group": "P4/mmm", "property": "electric field gradients and quadrupole couplings", "method": {"name": "r²SCAN", "program": "our DFT code", "known_error": "These runs use's own PAW data, which differ from the ground state's."}, "notes": ["The gradients are for atoms at rest. Vzz is the tensor's principal value of largest size. A coupling is the size of eQVzz/h, for the isotope's tabulated quadrupole moment Q (Stone, IAEA, INDC(NDS)-0833, 2021). A site's number counts its element's sites in the structure's order.", "Spin–orbit coupling is left out, which can move the gradients at and beside Pt. In our tests it moved some heavy elements' by next to nothing, and Bi's in Bi₂Se₃ by over half.", "We haven't compared a gradient at Pt with measurement, so the known error doesn't cover it."], "caution": "Some of these results are doubtful; see the notes after them.", "values": {"sites": {"Pd1": {"Vzz_1e21_V_per_m2": -1.3, "asymmetry": 0.0, "isotope": "105Pd", "quadrupole_coupling_size_MHz": 20.8, "highest_NQR_line_MHz": 6.24}, "Pd2": {"Vzz_1e21_V_per_m2": -5.86, "asymmetry": 0.32, "isotope": "105Pd", "quadrupole_coupling_size_MHz": 93.5, "highest_NQR_line_MHz": 27.5}, "Pd3": {"Vzz_1e21_V_per_m2": -3.88, "asymmetry": 0.0, "isotope": "105Pd", "quadrupole_coupling_size_MHz": 61.9, "highest_NQR_line_MHz": 18.6}, "Pd4": {"Vzz_1e21_V_per_m2": -2.14, "asymmetry": 0.99, "isotope": "105Pd", "quadrupole_coupling_size_MHz": 34.2, "highest_NQR_line_MHz": 9.05}, "Pt": {"Vzz_1e21_V_per_m2": -6.32, "asymmetry": 0.0, "Vzz_axis": "along c"}, "Al": {"Vzz_1e21_V_per_m2": -0.2, "asymmetry": 0.0, "isotope": "27Al", "quadrupole_coupling_size_MHz": 0.725, "highest_NQR_line_MHz": 0.218}}}, "structure": {"cell": {"a": 3.897, "c": 11.574}, "sites": [["Pd", "1a", 0, 0, 0], ["Pd", "2e", 0, 0.5, 0.5], ["Pd", "2g", 0, 0, 0.3358], ["Pd", "4i", 0, 0.5, 0.173], ["Pt", "1c", 0.5, 0.5, 0], ["Al", "2h", 0.5, 0.5, 0.3344]], "relaxed_in": "r²SCAN", "starting_structure": "a calculated one from the Alexandria database"}, "ground_state": {"method": "r²SCAN", "program": "our DFT code", "energy_above_hull_meV_per_atom": 43, "magnetic_order": "none"}, "notes_on_the_results": {"notes": ["By Löwdin's projections in our DFT code, Pt's d orbitals hold 9.04 electrons, and dxy + dx²−y² − (dxz + dyz)/2 − dz² is −0.08, with z along the axis of Vzz. These counts move charge from anions to cations, so they compare only between sites with like neighbours, and to about 0.03 electron. A positive imbalance makes Vzz more positive, but uneven p orbitals, which aren't counted, often outweigh it.", "The gradient at Pd1, Pd2, Pd3, Pd4 and Pt is what is left of large parts that cancel. In our repeats of gradients over 0.3 × 10²¹ V/m² that passed our other checks, our DFT code's and VASP's sizes differed by over a quarter at 3 of 36 sites of Pd.", "At Pd1, Pd2, Pd3, Pd4 and Al, a coarser mesh of k-points may change the gradient by up to a quarter, or by 0.04 × 10²¹ V/m² where it is small.", "Where the asymmetry is near 1, Vzz's sign and axis say little."]}, "run_times": {"this_property": ["Our DFT code, r²SCAN single point with electric field gradients (12 atoms, 1,024 k-points): 33 s on 4 vCPUs (Intel Xeon).", "Our DFT code, r²SCAN single point with electric field gradients on a coarser k-mesh as a check (12 atoms, 486 k-points): 14 s on 4 vCPUs (Intel Xeon).", "Our DFT code, r²SCAN single point (12 atoms, 486 k-points): 24 s on 4 vCPUs (AMD EPYC).", "Together these used 4.7 vCPU-minutes."]}}